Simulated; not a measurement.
{"formula": "U6Mn", "space_group": "I4/mcm", "property": "orbital make-up of the electronic states", "method": {"name": "r²SCAN, with Löwdin's projections of the states", "program": "our DFT code", "known_error": "In our tests on 61 crystals, our DFT code and VASP agreed within 0.05 eV on a centre and 1 point on a share nine times in ten, but another choice of orbitals often changes a share by 10 to 60% of itself, and typically moves a centre by 0.1 eV, or by 0.3 for an early metal's d and 0.7 for a metal's p."}, "notes": ["Our DFT code projects the states on free atoms' orbitals, made orthogonal by Löwdin's method, and our own script averages over energy, so counts and shares are approximate.", "A shell's centre is the mean energy of the middle 80% of its filled states, over all its element's atoms, and its marks are the means around their 10% and 90% points. Its count includes its share of the bonds, so a formally empty shell has one too.", "Energies are from the Fermi level, and states are counted down to −12 eV, or −17 for U 6d. A shell may have gaps between its marks, so its centre is a mean and needn't be a level. Weight in a distant band can pull a mark far out, and the centre too.", "In reality the 5f states of U are much changed by spin–orbit coupling and by correlation, which are left out, so their figures are only a rough guide.", "Densities of states are of both spins, and are converged to about 5%, except beside narrow peaks and in dips. Those at the Fermi level are averaged over about 0.1 eV, so beside a steep edge they take in its tail.", "The rest of the states lies in shells that aren't named, such as most elements' outer s, or in no orbital, as between the atoms. Most metals' empty p shells aren't projected on, so their neighbours' counts and shares take in part of that weight.", "The d shell of U is wide enough to take in part of the neighbours' states, so its weight in the filled states and at the Fermi level can be too high.", "The remaining notes are on the crystal's structure and ground state.", "A partly filled 5f shell has several states in r²SCAN, and a calculation can end in one that is up to 0.1 eV per atom above the lowest, with another gap and another ranking of the magnetic orders. In our tests, r²SCAN's volumes for metals with moments on uranium ran from 4% too small to 7% too large.", "DFT can miss strong correlation in the 5f bands of uranium, so the real states at the Fermi level may be quite different.", "r²SCAN can give a metal moments that are too large, or that the real one lacks, and can choose the wrong order."], "caution": "The crystal's structure or ground state is in some doubt; see the notes after the results.", "values": {"filled_shells": {"U 6d": {"electrons_per_atom": 2.7, "centre_eV": -2.23, "lower_mark_eV": -3.8, "upper_mark_eV": -0.6}, "U 5f": {"electrons_per_atom": 3.0, "centre_eV": -0.98, "lower_mark_eV": -2.4, "upper_mark_eV": -0.2}, "Mn 3d": {"electrons_per_atom": 5.7, "centre_eV": -2.0, "lower_mark_eV": -3.2, "upper_mark_eV": -0.7}}, "states_at_the_fermi_level_per_eV_per_atom": 1.88, "mean_states_per_eV_per_atom_in_ranges_from_the_fermi_level": {"−1.5 to 0 eV": 1.99, "−0.3 to 0 eV": 1.81, "0 to 0.3 eV": 2.1, "0 to 1.5 eV": 3.07}, "shares_at_the_fermi_level_percent": {"U 5f": 75, "U 6d": 15, "Mn 3d": 5, "the rest": 5}, "states_at_the_fermi_level_per_eV_per_atom_of_its_element": {"U 6d": 0.33, "U 5f": 1.65, "Mn 3d": 0.66}}, "structure": {"cell": {"a": 10.138, "c": 5.335}, "sites": [["U", "8h", 0.091, 0.591, 0], ["U", "16k", 0.0983, 0.2201, 0], ["Mn", "4a", 0, 0, 0.25]], "relaxed_in": "r²SCAN", "starting_structure": "a calculated one from the Materials Project"}, "ground_state": {"method": "r²SCAN", "program": "our DFT code", "energy_above_hull_meV_per_atom": 126, "magnetic_order": "ferrimagnetic", "kind_of_order_is_decided_in_this_method": false}, "notes_on_the_results": {"notes": ["Within 1.5 eV of the Fermi level the density of states, per eV and atom and averaged over about 0.1 eV, is highest (4.35) at +1.30 eV. Within 1.5 eV of the Fermi level it is lowest (1.69) at the lower end of that range.", "The remaining notes are on the crystal's structure and ground state.", "The ground state's moments on uranium are the spins alone, without the orbital moments that spin–orbit coupling brings. The real moments on uranium, and their order, may be quite different, and in many such metals they vanish.", "The magnetic order is undecided, since the lowest states are too close to rank with confidence."]}, "run_times": {"this_property": ["Our DFT code, r²SCAN single point with density of states (14 atoms, 8×8×8 k-mesh, 14×14×14 k-mesh for the density of states, spin-polarised): 3.8 min on 16 vCPUs (AMD EPYC)."]}}